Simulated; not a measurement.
{"molecule": "CrCp(NH2)", "what": "The cross section and rate for the ionisation of amido(cyclopentadienyl)chromium by electrons, with its polarisability, in the gas", "formula": "C5H7CrN", "ligands": {"Cp": "cyclopentadienyl", "NH2": "amido"}, "about": "Each species is calculated as one molecule in vacuum, in its lowest form found. Molecules are chosen to fill series, and some have never been made.", "series": ["The ions of MCp(NH2), in the gas", "The ions of CrCpX, in the gas"], "method": {"structure": "The lowest form found of the neutral, a quintet, from starts that the learned potential OrbMol-v2 proposed. It was relaxed in ωB97X-D3(BJ), in PySCF.", "cross_section": "The binary-encounter-Bethe (BEB) model of Kim and Rudd (Phys. Rev. A 50, 3954), a formula with no fitted constant, on the binding and kinetic energies of Hartree–Fock orbitals from PySCF 2.15.1. Those are in def2-TZVP. The level with the largest share (70%) of the orbital that ωB97X-D3(BJ)'s ion lacks is moved to ωB97M-V's vertical ionisation energy, as is any that lies above that, and the others keep Hartree–Fock's energies, which are often too deep. The rates depend strongly on those levels, so they're rougher than the peak. It's the total over all the ions that a collision gives, but leaves out excitation followed by autoionisation. Orbitals of like energies are listed together. Atoms beyond Ne have that basis uncontracted, and SBKJC core potentials, after Huo and Kim (Chem. Phys. Lett. 319, 576). Ionisation from those cores is left out.", "on_G₀W₀'s_levels": "The same sum, on ωB97X-D3(BJ)'s orbitals in that basis, with their binding energies from PySCF's G₀W₀ (density-fitted, by analytic continuation), and with no level moved. Each estimates a band of the photoelectron spectrum, without spin–orbit coupling, though beyond about 20 eV a real band often breaks up into satellites. Levels that DFT puts deeper than 40 eV only keep DFT's energies, and are marked so. A level's make-up is Löwdin's, in the free atoms' orbitals. Each spin has levels of its own, which only roughly stand for the ion's multiplets.", "dipole_and_polarisability": "ωB97M-V without its VV10 term, in PySCF, with all electrons in x2c-TZVPPall and diffuse functions. The polarisability is the electronic part alone, from the dipole in small static fields."}, "checks_against_measurements": ["On 1 measured peak cross section of a transition metal's compound, BEB on Hartree–Fock's levels is off by 0.30 Å² (2.0%), but that is too few to judge. BEB on G₀W₀'s levels is off by 9.7%.", "The rates, and the cross sections away from the peak, aren't checked.", "On 23 measured first photoelectron bands of transition metals' compounds (mostly closed shells), G₀W₀ is off by a mean of 0.25 eV (2.6%) and at most 0.7 eV, which passes the limit of 5% that was set beforehand. Their deeper levels aren't checked.", "On 16 measured polarisabilities (of hydrides, halides, three metallocenes and OsO4), ωB97M-V is off by a mean of 0.31 Å³ (3.6%), which passes the limit of 6% that was set beforehand, as do its trends. It had no case like this one, so this counts as unchecked."], "doubts": ["Some of these results are doubtful; see the notes after them."], "vertical_ionisation_energy_eV": {"ωB97M-V": 6.97, "PBE0-D3(BJ)": 6.83, "r²SCAN-D4": 6.62, "B2GP-PLYP-D3(BJ)": 6.86, "CCSD(T)": 6.88}, "Hartree–Fock_orbitals_[binding_eV,kinetic_eV,electrons]": [[8.2, 46.4, 1, "moved to the ionisation energy"], [9.1, 30.2, 3], [9.6, 39.3, 1], [10.1, 39.7, 1], [10.7, 88.0, 1], [13.2, 120.9, 2], [13.2, 139.3, 1], [13.4, 43.4, 1], [14.3, 36.6, 2], [14.3, 55.0, 1], [14.4, 41.0, 2], [14.9, 27.2, 1], [15.0, 34.2, 3], [15.3, 38.7, 1], [15.6, 66.7, 1], [16.1, 34.9, 1], [16.5, 47.9, 1], [19.3, 26.8, 2], [20.2, 35.7, 4], [26.2, 41.3, 4], [28.8, 50.1, 2], [32.0, 38.2, 2], [53.5, 82.6, 1], [55.3, 82.4, 2], [64.7, 84.2, 2], [66.1, 83.9, 1], [90.7, 45.4, 1], [99.3, 45.8, 1], [305.7, 435.9, 10], [421.5, 601.9, 2]], "BEB_cross_section_Å²": {"8 eV": 0.124, "10 eV": 0.639, "12 eV": 1.66, "15 eV": 3.2, "20 eV": 6.52, "30 eV": 11.5, "50 eV": 15.7, "70 eV": 16.7, "100 eV": 16.4, "200 eV": 13.3, "500 eV": 7.99, "1000 eV": 4.9}, "its_peak": {"eV": 77, "Å²": 16.7}, "BEB_rate_coefficient_for_Maxwellian_electrons_m³_per_s": {"kT = 2 eV": {"value": 8.7e-16, "with_the_methods'_highest_and_lowest_ionisation_energies": [8.7e-16, 9.7e-16]}, "kT = 3 eV": {"value": 5.1e-15, "with_the_methods'_highest_and_lowest_ionisation_energies": [5.1e-15, 5.4e-15]}, "kT = 5 eV": {"value": 2.7e-14, "with_the_methods'_highest_and_lowest_ionisation_energies": [2.7e-14, 2.7e-14]}, "kT = 10 eV": {"value": 1.2e-13, "with_the_methods'_highest_and_lowest_ionisation_energies": [1.2e-13, 1.2e-13]}}, "on_G₀W₀'s_levels": {"G₀W₀_levels_[binding_eV,kinetic_eV,electrons,make-up]": [[7.1, 91.8, 1, "57% C 2p, 39% Cr 3d"], [7.9, 104.3, 1, "66% Cr 3d"], [8.7, 34.5, 1, "58% N 2p, 39% C 2p"], [8.9, 33.8, 2, "74% C 2p, 21% N 2p"], [8.9, 138.7, 2, "94% Cr 3d"], [9.3, 42.3, 1, "49% N 2p, 34% C 2p"], [9.5, 51.0, 1, "46% C 2p, 28% Cr 3d"], [10.0, 84.7, 1, "50% Cr 3d, 44% C 2p"], [12.2, 46.8, 1, "68% N 2p"], [12.5, 56.7, 1, "50% N 2p"], [13.1, 37.2, 4, "78% C 2p"], [13.4, 27.7, 1, "83% C 2p"], [13.8, 34.6, 4, "71% C 2p, 20% H 1s"], [13.9, 36.3, 1, "68% C 2p, 27% H 1s"], [15.4, 36.7, 2, "63% N 2p, 32% H 1s"], [17.5, 26.7, 2, "56% C 2p, 30% H 1s"], [18.0, 36.5, 4, "48% C 2p, 25% C 2s"], [22.5, 42.1, 4, "55% C 2s, 29% C 2p"], [25.1, 51.1, 2, "62% N 2s, 30% H 1s"], [27.0, 38.9, 2, "63% C 2s, 24% C 2p"], [48.8, 82.4, 1, "100% Cr 3p", "DFT's"], [50.0, 82.3, 2, "99% Cr 3p", "DFT's"], [54.3, 83.7, 3, "99% Cr 3p", "DFT's"], [79.8, 45.1, 1, "98% Cr 3s", "DFT's"], [84.2, 45.6, 1, "98% Cr 3s", "DFT's"], [279.7, 435.4, 10, "99% C 1s", "DFT's"], [390.8, 601.5, 2, "100% N 1s", "DFT's"]], "BEB_cross_section_Å²": {"8 eV": 0.0648, "10 eV": 0.736, "12 eV": 1.91, "15 eV": 4.06, "20 eV": 8.04, "30 eV": 13.7, "50 eV": 18.3, "70 eV": 19.4, "100 eV": 19.0, "200 eV": 15.3, "500 eV": 9.18, "1000 eV": 5.62}, "its_peak": {"eV": 75, "Å²": 19.4}, "BEB_rate_coefficient_for_Maxwellian_electrons_m³_per_s": {"kT = 2 eV": 9.9e-16, "kT = 3 eV": 6.1e-15, "kT = 5 eV": 3.2e-14, "kT = 10 eV": 1.5e-13}, "agreement": "Its first level, at 7.07 eV, is 1% above ωB97M-V's vertical ionisation energy. Its peak is 16% above that on Hartree–Fock's levels, and its rate at kT = 3 eV is 19% above theirs."}, "in_ωB97M-V": {"dipole_moment_D": 0.05, "mean_polarisability_Å³": 14.0}, "atoms_in_ωB97X-D3(BJ)_Å": "Cr 0.000 0.000 0.000; C 0.264 1.158 -1.996; C -0.798 1.754 -1.246; C -0.249 2.317 -0.064; C 1.133 1.996 -0.042; C 1.455 1.307 -1.253; H 0.161 0.660 -2.961; H -1.843 1.805 -1.555; H -0.800 2.850 0.711; H 1.841 2.267 0.742; H 2.444 0.948 -1.539; N -0.337 -1.633 0.865; H -0.854 -1.761 1.727; H -0.035 -2.550 0.558", "notes_on_the_results": {"doubts": ["In the reference determinant of B2GP-PLYP-D3(BJ), CrCp(NH2)⁺ at the neutral's structure is a mixture of spins (⟨S²⟩ is 4.15, against 3.75 for a pure quartet), which makes B2GP-PLYP-D3(BJ) less sure."]}, "run_times": ["ωB97X-D3(BJ) relaxations of a neutral species, with its vibrations, and its single points in four functionals and with spin–orbit coupling, and its ions at that structure, its Hartree–Fock orbitals and its dipole in small fields, in PySCF (14 atoms): 973 s on 8 vCPUs (Intel Xeon).", "ωB97X-D3(BJ) single points of a neutral and its cation, with the neutral's Hartree–Fock orbitals and G0W0 levels, in PySCF (14 atoms): 263 s on 4 vCPUs (AMD EPYC)."]}